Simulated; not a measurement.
{"series": "Guests making the same hops into vacancies of amorphous Ru₇₂B₂₈: hop 2, between sites of Ru", "what_changes": "the guest", "about": "These values are gathered from the members' own records, and the series may have further members that aren't given here. A pair of members is compared in the methods that have both. The methods disagree on it if two put it in opposite orders, each by more than any stated margin, and it's otherwise too close to tell if one is within that margin. Signs are counted likewise. A percentage is null where the mean size is within the margin. Agreement between methods doesn't show that they're right.", "quantities": [{"quantity": "the energy of putting the guest on that site, against both elements, in eV", "methods_and_checks": ["Plane-wave PAW DFT, on paths that a learned potential proposed, in cells of 100 to 120 atoms that learned potentials quenched. The other methods are single points on them, and PBEsol's and RPBE's are scaled to their own volumes. This missed its check. In 16 cases in Pd–Cu–Si and Fe–Ni–B glasses, changes between guests in the main method's mean activation over the host's own atom were set against those in measured activation energies of diffusion (as tabulated by Faupel et al., Rev. Mod. Phys., 2003). They were off by a mean of 0.92 eV, or 105% of their measured size, and 20 of the 45 over 0.3 eV had the right sign. No barrier, binding, substitution energy or vacancy's energy was checked by itself. Sites differ, and one guest's barriers in one host scatter by a median 60% of their mean."], "members": [{"member": "Be", "r²SCAN": -0.63, "PBEsol": -0.56, "RPBE": -0.64}, {"member": "B", "r²SCAN": 0.35, "PBEsol": 0.46, "RPBE": 0.31}, {"member": "Na", "r²SCAN": 1.48, "PBEsol": 1.84, "RPBE": 1.7}, {"member": "Mg", "r²SCAN": -0.48, "PBEsol": -0.26, "RPBE": -0.38}, {"member": "Al", "r²SCAN": -1.5, "PBEsol": -1.33, "RPBE": -1.4}, {"member": "Si", "r²SCAN": -1.18, "PBEsol": -1.26, "RPBE": -1.14}, {"member": "P", "r²SCAN": -0.81, "PBEsol": -0.89, "RPBE": -0.73}, {"member": "K", "r²SCAN": 4.49, "PBEsol": 4.57, "RPBE": 4.7}, {"member": "Ti", "r²SCAN": -1.99, "PBEsol": -1.79, "RPBE": -1.78}, {"member": "V", "r²SCAN": -1.23, "PBEsol": -1.13, "RPBE": -1.1}, {"member": "Cr"}, {"member": "Mn"}, {"member": "Fe"}, {"member": "Co"}, {"member": "Ni"}, {"member": "Cu", "r²SCAN": 0.11, "PBEsol": 0.18, "RPBE": 0.13}, {"member": "Zn", "r²SCAN": -0.35, "PBEsol": -0.22, "RPBE": -0.25}, {"member": "Ga", "r²SCAN": -0.8, "PBEsol": -0.73, "RPBE": -0.69}, {"member": "Ge", "r²SCAN": -0.44, "PBEsol": -0.54, "RPBE": -0.44}, {"member": "Zr", "r²SCAN": -1.4, "PBEsol": -1.29, "RPBE": -1.28}, {"member": "Nb", "r²SCAN": -1.18, "PBEsol": -1.01, "RPBE": -1.07}, {"member": "Rh", "r²SCAN": -0.14, "PBEsol": -0.15, "RPBE": -0.15}, {"member": "Pd", "r²SCAN": 0.22, "RPBE": 0.19}, {"member": "Ag", "r²SCAN": 1.24, "PBEsol": 1.21, "RPBE": 1.22}, {"member": "In", "r²SCAN": 0.28, "PBEsol": 0.43, "RPBE": 0.51}, {"member": "Sn", "r²SCAN": 0.09, "PBEsol": 0.16}, {"member": "Sb", "r²SCAN": 0.41, "PBEsol": 0.34, "RPBE": 0.44}, {"member": "La", "r²SCAN": 1.16, "PBEsol": 1.14, "RPBE": 1.09}, {"member": "Hf", "r²SCAN": -1.61, "PBEsol": -1.43, "RPBE": -1.43}, {"member": "Ta", "r²SCAN": -1.32, "PBEsol": -1.15, "RPBE": -1.2}, {"member": "W", "r²SCAN": -0.25, "PBEsol": -0.28, "RPBE": -0.24}, {"member": "Re", "r²SCAN": -0.16, "PBEsol": -0.15, "RPBE": -0.13}, {"member": "Ir", "r²SCAN": -0.11, "PBEsol": -0.1, "RPBE": -0.11}, {"member": "Pt", "r²SCAN": -0.04, "PBEsol": -0.04, "RPBE": -0.05}, {"member": "Au", "r²SCAN": 0.96, "PBEsol": 0.93, "RPBE": 0.92}, {"member": "Bi", "r²SCAN": 1.91, "PBEsol": 1.76, "RPBE": 1.87}]}, {"quantity": "the guest's binding to the vacancy, positive where they attract, in eV", "methods_and_checks": ["Plane-wave PAW DFT, on paths that a learned potential proposed, in cells of 100 to 120 atoms that learned potentials quenched. The other methods are single points on them, and PBEsol's and RPBE's are scaled to their own volumes. This missed its check. In 16 cases in Pd–Cu–Si and Fe–Ni–B glasses, changes between guests in the main method's mean activation over the host's own atom were set against those in measured activation energies of diffusion (as tabulated by Faupel et al., Rev. Mod. Phys., 2003). They were off by a mean of 0.92 eV, or 105% of their measured size, and 20 of the 45 over 0.3 eV had the right sign. No barrier, binding, substitution energy or vacancy's energy was checked by itself. Sites differ, and one guest's barriers in one host scatter by a median 60% of their mean."], "members": [{"member": "Be", "r²SCAN": -0.14, "PBEsol": -0.06, "RPBE": -0.16}, {"member": "B", "r²SCAN": 0.41, "PBEsol": 0.4}, {"member": "Na", "note": "The guest's places with and without the vacancy are 1.2 Å apart, so the difference between two sites might count as binding."}, {"member": "Mg", "note": "The guest's places with and without the vacancy are 1.0 Å apart, so the difference between two sites might count as binding."}, {"member": "Al", "r²SCAN": -0.04, "PBEsol": 0.13, "RPBE": -0.02}, {"member": "Si", "note": "Its record lists a doubt.", "r²SCAN": 0.01, "PBEsol": 0.1, "RPBE": -0.01}, {"member": "P", "r²SCAN": 0.22, "PBEsol": 0.25, "RPBE": 0.18}, {"member": "K", "note": "The guest's places with and without the vacancy are 1.3 Å apart, so the difference between two sites might count as binding."}, {"member": "Ti", "note": "The pair falls from its start with hardly any barrier, so that is no resting place."}, {"member": "V", "r²SCAN": 0.1, "PBEsol": 0.1, "RPBE": 0.07}, {"member": "Cr"}, {"member": "Mn"}, {"member": "Fe"}, {"member": "Co"}, {"member": "Ni"}, {"member": "Cu", "r²SCAN": 0.06, "PBEsol": 0.15, "RPBE": 0.07}, {"member": "Zn", "note": "Its record lists a doubt.", "r²SCAN": 0.08, "PBEsol": 0.21, "RPBE": 0.11}, {"member": "Ga", "r²SCAN": 0.05, "RPBE": 0.08}, {"member": "Ge", "r²SCAN": 0.17, "PBEsol": 0.26, "RPBE": 0.17}, {"member": "Zr", "note": "The guest's places with and without the vacancy are 1.3 Å apart, so the difference between two sites might count as binding."}, {"member": "Nb", "note": "The guest's places with and without the vacancy are 1.6 Å apart, so the difference between two sites might count as binding."}, {"member": "Rh", "r²SCAN": 0.18, "PBEsol": 0.17, "RPBE": 0.15}, {"member": "Pd", "PBEsol": 0.38, "RPBE": 0.3}, {"member": "Ag", "r²SCAN": 0.67, "PBEsol": 0.69, "RPBE": 0.67}, {"member": "In", "r²SCAN": 0.81, "PBEsol": 0.93, "RPBE": 0.82}, {"member": "Sn", "r²SCAN": 0.43, "PBEsol": 0.48, "RPBE": 0.45}, {"member": "Sb", "r²SCAN": 0.5, "PBEsol": 0.5, "RPBE": 0.49}, {"member": "La", "note": "The guest's places with and without the vacancy are 1.5 Å apart, so the difference between two sites might count as binding."}, {"member": "Hf", "note": "The guest's places with and without the vacancy are 1.3 Å apart, so the difference between two sites might count as binding."}, {"member": "Ta", "note": "The pair falls from its start with hardly any barrier, so that is no resting place."}, {"member": "W", "r²SCAN": 0.15, "PBEsol": 0.16, "RPBE": 0.14}, {"member": "Re", "r²SCAN": -0.1, "PBEsol": -0.09, "RPBE": -0.09}, {"member": "Ir", "r²SCAN": 0.13, "PBEsol": 0.13, "RPBE": 0.12}, {"member": "Pt", "r²SCAN": 0.35, "PBEsol": 0.36, "RPBE": 0.31}, {"member": "Au", "note": "Its record lists a doubt.", "r²SCAN": 0.47, "PBEsol": 0.55, "RPBE": 0.45}, {"member": "Bi", "r²SCAN": 1.23, "PBEsol": 1.32, "RPBE": 1.23}]}, {"quantity": "the hop's barrier, in eV", "methods_and_checks": ["Plane-wave PAW DFT, on paths that a learned potential proposed, in cells of 100 to 120 atoms that learned potentials quenched. The other methods are single points on them, and PBEsol's and RPBE's are scaled to their own volumes. This missed its check. In 16 cases in Pd–Cu–Si and Fe–Ni–B glasses, changes between guests in the main method's mean activation over the host's own atom were set against those in measured activation energies of diffusion (as tabulated by Faupel et al., Rev. Mod. Phys., 2003). They were off by a mean of 0.92 eV, or 105% of their measured size, and 20 of the 45 over 0.3 eV had the right sign. No barrier, binding, substitution energy or vacancy's energy was checked by itself. Sites differ, and one guest's barriers in one host scatter by a median 60% of their mean."], "members": [{"member": "Be", "r²SCAN": 0.55, "PBEsol": 0.52, "RPBE": 0.48}, {"member": "B", "r²SCAN": 1.52, "PBEsol": 1.41, "RPBE": 1.36}, {"member": "Na", "note": "From both sites the guest relaxed to within 1 Å of one place, so it makes no hop between them."}, {"member": "Mg", "note": "From both sites the guest relaxed to within 1 Å of one place, so it makes no hop between them."}, {"member": "Al", "r²SCAN": 0.39, "RPBE": 0.3}, {"member": "Si", "note": "Its record lists a doubt.", "r²SCAN": 0.99, "PBEsol": 1.06, "RPBE": 0.93}, {"member": "P", "note": "From both sites the guest relaxed to within 1 Å of one place, so it makes no hop between them."}, {"member": "K", "note": "From both sites the guest relaxed to within 1 Å of one place, so it makes no hop between them."}, {"member": "Ti", "note": "The guest hardly rests at its start, as its path rises by under 0.05 eV, on the band or in the single points."}, {"member": "V", "PBEsol": 0.24, "RPBE": 0.22}, {"member": "Cr"}, {"member": "Mn"}, {"member": "Fe"}, {"member": "Co"}, {"member": "Ni"}, {"member": "Cu", "r²SCAN": 0.38, "PBEsol": 0.37, "RPBE": 0.28}, {"member": "Zn", "note": "Its record lists a doubt.", "r²SCAN": 0.39, "PBEsol": 0.4, "RPBE": 0.37}, {"member": "Ga", "note": "From both sites the guest relaxed to within 1 Å of one place, so it makes no hop between them."}, {"member": "Ge", "note": "From both sites the guest relaxed to within 1 Å of one place, so it makes no hop between them."}, {"member": "Zr", "note": "From both sites the guest relaxed to within 1 Å of one place, so it makes no hop between them."}, {"member": "Nb", "note": "From both sites the guest relaxed to within 1 Å of one place, so it makes no hop between them."}, {"member": "Ru", "r²SCAN": 0.56, "PBEsol": 0.57, "RPBE": 0.46}, {"member": "Rh", "r²SCAN": 0.4, "PBEsol": 0.37, "RPBE": 0.32}, {"member": "Pd", "r²SCAN": 0.19, "PBEsol": 0.28, "RPBE": 0.13}, {"member": "Ag", "note": "From both sites the guest relaxed to within 1 Å of one place, so it makes no hop between them."}, {"member": "In", "note": "From both sites the guest relaxed to within 1 Å of one place, so it makes no hop between them."}, {"member": "Sn", "note": "From both sites the guest relaxed to within 1 Å of one place, so it makes no hop between them."}, {"member": "Sb", "note": "From both sites the guest relaxed to within 1 Å of one place, so it makes no hop between them."}, {"member": "La", "note": "From both sites the guest relaxed to within 1 Å of one place, so it makes no hop between them."}, {"member": "Hf", "note": "From both sites the guest relaxed to within 1 Å of one place, so it makes no hop between them."}, {"member": "Ta", "note": "The guest hardly rests at its start, as its path rises by under 0.05 eV, on the band or in the single points."}, {"member": "W", "r²SCAN": 0.29, "PBEsol": 0.17, "RPBE": 0.21}, {"member": "Re", "r²SCAN": 0.58, "PBEsol": 0.46, "RPBE": 0.48}, {"member": "Ir", "r²SCAN": 0.67, "PBEsol": 0.65, "RPBE": 0.56}, {"member": "Pt", "r²SCAN": 0.43, "PBEsol": 0.42, "RPBE": 0.34}, {"member": "Au", "note": "Its record lists a doubt.", "r²SCAN": 0.36, "PBEsol": 0.32, "RPBE": 0.26}, {"member": "Bi", "note": "From both sites the guest relaxed to within 1 Å of one place, so it makes no hop between them."}]}, {"quantity": "the energy of forming the vacancy beside the guest and making the hop, over that for the host's own atom, in eV", "methods_and_checks": ["Plane-wave PAW DFT, on paths that a learned potential proposed, in cells of 100 to 120 atoms that learned potentials quenched. The other methods are single points on them, and PBEsol's and RPBE's are scaled to their own volumes. This missed its check. In 16 cases in Pd–Cu–Si and Fe–Ni–B glasses, changes between guests in the main method's mean activation over the host's own atom were set against those in measured activation energies of diffusion (as tabulated by Faupel et al., Rev. Mod. Phys., 2003). They were off by a mean of 0.92 eV, or 105% of their measured size, and 20 of the 45 over 0.3 eV had the right sign. No barrier, binding, substitution energy or vacancy's energy was checked by itself. Sites differ, and one guest's barriers in one host scatter by a median 60% of their mean."], "members": [{"member": "Be", "r²SCAN": 0.13, "PBEsol": 0.01, "RPBE": 0.18}, {"member": "B", "r²SCAN": 0.55, "PBEsol": 0.44, "RPBE": 0.56}, {"member": "Na", "note": "From both sites the guest relaxed to within 1 Å of one place, so it makes no hop between them."}, {"member": "Mg", "note": "From both sites the guest relaxed to within 1 Å of one place, so it makes no hop between them."}, {"member": "Al", "r²SCAN": -0.13, "PBEsol": -0.36, "RPBE": -0.15}, {"member": "Si", "note": "Its record lists a doubt.", "r²SCAN": 0.42, "PBEsol": 0.39, "RPBE": 0.48}, {"member": "P", "note": "From both sites the guest relaxed to within 1 Å of one place, so it makes no hop between them."}, {"member": "K", "note": "From both sites the guest relaxed to within 1 Å of one place, so it makes no hop between them."}, {"member": "Ti", "note": "The guest hardly rests at its start, as its path rises by under 0.05 eV, on the band or in the single points."}, {"member": "V", "PBEsol": -0.43, "RPBE": -0.32}, {"member": "Cr"}, {"member": "Mn"}, {"member": "Fe"}, {"member": "Co"}, {"member": "Ni"}, {"member": "Cu", "r²SCAN": -0.24, "PBEsol": -0.34, "RPBE": -0.26}, {"member": "Zn", "note": "Its record lists a doubt.", "r²SCAN": -0.25, "PBEsol": -0.38, "RPBE": -0.21}, {"member": "Ga", "note": "From both sites the guest relaxed to within 1 Å of one place, so it makes no hop between them."}, {"member": "Ge", "note": "From both sites the guest relaxed to within 1 Å of one place, so it makes no hop between them."}, {"member": "Zr", "note": "From both sites the guest relaxed to within 1 Å of one place, so it makes no hop between them."}, {"member": "Nb", "note": "From both sites the guest relaxed to within 1 Å of one place, so it makes no hop between them."}, {"member": "Rh", "r²SCAN": -0.34, "PBEsol": -0.37, "RPBE": -0.29}, {"member": "Pd", "r²SCAN": -0.7, "PBEsol": -0.67, "RPBE": -0.63}, {"member": "Ag", "note": "From both sites the guest relaxed to within 1 Å of one place, so it makes no hop between them."}, {"member": "In", "note": "From both sites the guest relaxed to within 1 Å of one place, so it makes no hop between them."}, {"member": "Sn", "note": "From both sites the guest relaxed to within 1 Å of one place, so it makes no hop between them."}, {"member": "Sb", "note": "From both sites the guest relaxed to within 1 Å of one place, so it makes no hop between them."}, {"member": "La", "note": "From both sites the guest relaxed to within 1 Å of one place, so it makes no hop between them."}, {"member": "Hf", "note": "From both sites the guest relaxed to within 1 Å of one place, so it makes no hop between them."}, {"member": "Ta", "note": "The guest hardly rests at its start, as its path rises by under 0.05 eV, on the band or in the single points."}, {"member": "W", "r²SCAN": -0.42, "PBEsol": -0.57, "RPBE": -0.39}, {"member": "Re", "r²SCAN": 0.12, "PBEsol": -0.02, "RPBE": 0.11}, {"member": "Ir", "r²SCAN": -0.03, "PBEsol": -0.05, "RPBE": -0.03}, {"member": "Pt", "r²SCAN": -0.48, "PBEsol": -0.5, "RPBE": -0.43}, {"member": "Au", "note": "Its record lists a doubt.", "r²SCAN": -0.67, "PBEsol": -0.8, "RPBE": -0.65}, {"member": "Bi", "note": "From both sites the guest relaxed to within 1 Å of one place, so it makes no hop between them."}]}]}